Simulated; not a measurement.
{"formula": "CaYAl3O7", "space_group": "P2_1", "property": "elastic stiffness", "method": {"name": "r²SCAN, from the stresses under strains of about 1% with the atoms relaxed, at 0 K", "program": "dft", "known_error": "In our tests of r²SCAN on semiconductors and insulators without moments, the bulk modulus was typically 6% from the measured one (167 crystals), and the shear modulus 4%, mostly too high (57)."}, "notes": ["The constants are the independent ones, in Voigt's notation, with x along a and y in the plane of a and b.", "The first three moduli are a polycrystal's, as Hill's means of Reuss's and Voigt's bounds, and they give the sound speeds and the Debye temperature. The hydrostatic bulk modulus is a single crystal's, in the limit of zero pressure. The minimum conductivity is Cahill's estimate of what vibrations alone would carry in the same solid fully disordered, at high temperature, and isn't the crystal's.", "An elastically stable crystal can still have unstable vibrations.", "The remaining notes are on the crystal's structure and ground state.", "The gap in r²SCAN is typically 20 to 30% too narrow, by our tests."], "caution": "The crystal's structure or ground state is in some doubt; see the notes after the results.", "structure": {"cell": {"a": 5.044, "b": 7.675, "c": 7.693, "beta": 90.68}, "sites": [["Ca", "2a", 0.0224, 0, 0.0817], ["Y", "2a", 0.0063, 0.6798, 0.4053], ["Al", "2a", 0.4621, 0.1967, 0.8902], ["Al", "2a", 0.4545, 0.4851, 0.6027], ["Al", "2a", 0.5007, 0.8398, 0.7414], ["O", "2a", 0.2028, 0.9839, 0.4044], ["O", "2a", 0.1964, 0.6991, 0.1276], ["O", "2a", 0.2769, 0.4216, 0.4126], ["O", "2a", 0.2976, 0.0064, 0.8197], ["O", "2a", 0.3068, 0.3491, 0.7543], ["O", "2a", 0.3019, 0.6874, 0.6325], ["O", "2a", 0.3246, 0.2351, 0.093]], "relaxed_in": "r²SCAN", "starting_structure": "a calculated one from the Materials Project"}, "values": {"bulk_modulus_GPa": 123, "shear_modulus_GPa": 55.5, "young_modulus_GPa": 145, "poisson_ratio": 0.3, "elastically_stable": true, "elastic_constants_GPa": {"C11": 222, "C12": 67.1, "C13": 70.8, "C22": 207, "C23": 94.2, "C33": 211, "C44": 82.6, "C55": 46.6, "C66": 30.6, "C15": -5.3, "C25": -1.4, "C35": -4.3, "C46": -2.4}, "density_g_per_cm3": 3.59, "hydrostatic_bulk_modulus_GPa": 122, "bulk_modulus_bounds_GPa": [122, 123], "shear_modulus_bounds_GPa": [51.8, 59.2], "universal_anisotropy_index": 0.72, "bulk_over_shear_modulus": 2.21, "young_moduli_along_x_y_z_GPa": [191, 159, 160], "linear_compressibilities_along_x_y_z_per_TPa": [2.87, 2.73, 2.57], "longitudinal_sound_speed_km_per_s": 7.4, "transverse_sound_speed_km_per_s": 3.93, "mean_sound_speed_km_per_s": 4.39, "debye_temperature_K": 565, "minimum_lattice_thermal_conductivity_W_per_m_K": 1.6}, "ground_state": {"method": "r²SCAN", "program": "dft", "energy_above_hull_meV_per_atom": 30, "magnetic_order": "none"}, "notes_on_the_results": {"notes": ["The remaining notes are on the crystal's structure and ground state.", "Learned potentials relaxed some other structures of this formula and put them higher, and DFT didn't calculate them, so one may still be lower."]}, "run_times": {"this_property": ["r²SCAN relaxation in a fixed cell for the elastic constants, 9 runs (24 atoms, 72 k-points): from 15 s (3 steps) to 40 s (6 steps) on 16 vCPUs (AMD EPYC), summing to 4.3 min."]}}